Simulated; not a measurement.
{"property": "binding energies and charge levels of a defect pair", "host": "monoclinic ZrO₂", "formula": "ZrO2", "space_group": "P2_1/c", "defect": "Cl on a site of O next to Hf on a site of Zr", "symbol": "Cl_O–Hf_Zr", "method": "The defects' values and the gaps are calculated by DFT, and not measured. The main ones are the hybrid HSE06's, with PBE0's and r²SCAN's beside them where those were obtained. The program is the DFT code, a plane-wave PAW code, at 420 eV, with one mean-value k-point in each supercell. In every functional the cell is held at r²SCAN's lattice, and the host's sites and the distances between them are r²SCAN's. At each charge r²SCAN relaxed many starts in the small cell (sites, bonds made or broken, spins and random moves), and the best of those in the main cell. HSE06 then relaxed the best few at the charges that might be stable, with further starts where a carrier might settle on one atom. PBE0, whose gap is wider, relaxed HSE06's lowest states again. Charged cells have Kumagai and Oba's correction (Phys. Rev. B 89, 195205), by our own code, with the static permittivity. Band edges are the perfect crystal's in the same functional, a hybrid's from a coarse mesh plus r²SCAN's change to a fine one, and they aren't shifted to the measured gap. As a check of the size, r²SCAN's lowest structures were relaxed again in the large cell. There is no spin–orbit coupling, dispersion term or vibrational energy. Each run's spin is collinear and fixed. Open shells with no net spin were tried only on dangling bonds in a covalent crystal, or where some moments had turned over by themselves. Holes on separate anions were mostly tried only with parallel spins, so their net spin is undecided.", "known_error": "Against 60 measured levels of pairs, most of them in Si and none a deep one in an oxide, this method's HSE06 missed by 0.09 eV on average and by at most 0.42, so close levels or spins may be in the wrong order, and 14 of the 60 came out metastable or at or beyond a band's edge. Against 18 measured binding energies HSE06 missed by 0.21 eV on average and by at most 0.74, nearly always binding too strongly. Other functionals' values weren't checked against measurements. Levels in wide-gap oxides and nitrides are probably less sure, since they move with the share of exact exchange. The large cell moved about 95% of r²SCAN's levels and bindings by 0.09 eV or less, though it tends to move a layered host's further. Searching 61 defects again, with three times the random moves, found a lower state in HSE06 for 5 of them, by 0.2 to 0.5 eV, and at 7 of 183 stable charges.", "definitions": "The two parts are nearest neighbours of their kinds of site, except where an atom has left its site and joins them, and an interstitial lies beside its partner or on an atom beside it. A binding energy is the separate parts' energy less the pair's, so it's positive where they attract. At a fixed charge the parts share it in the cheapest way that their counted states allow, which may leave a hole (h⁺) or an electron (e⁻) to the crystal. At a given Fermi level each has its own stable charge, and electrons come and go at that level. A neutral defect is the lowest of its neutral state and its charged ones with their carriers given to the crystal, at the band's edge or self-trapped. Each charge has the lowest sites, shape and spin that were found for it, so a level may join states on unlike sites. Levels are thermodynamic. Stable charges, structures and unlabelled values are HSE06's. A level at or just beyond an edge is of a localised state, and may lie inside the real gap, above all where HSE06's is too narrow. Another functional's values are for the same charges, from its own valence band, and may lie outside its own gap. They're left out where no such state was obtained in it, or its lowest isn't counted. A state isn't counted if a carrier has over 30% of its weight spread on the far half of the atoms, so shallow, hydrogen-like levels are missing, and such a donor or acceptor shows as charged across the gap. Nor is one in which the host breaks down at an extreme charge, by joining its anions with more holes than the parts bring or by further atoms leaving their sites, though most that have a milder charge's shape do count, as do most pairs with v_O at +2. Such states weren't searched in full. A state's energy is its cell's less the perfect cell's, with its electrons exchanged at the valence band's top and no reservoir for its atoms. Its nearest atoms are in Å from its middle. An atom's moment is the spin in its share of the cell, which can be a neighbour's dangling bond's. A small v is a vacancy.", "notes_with_values_in_HSE06_unless_they_name_another_method": ["Some of these results are doubtful; see the notes after them."], "band_gap_eV": {"HSE06": 5.21, "PBE0": 5.97, "r2SCAN": 4.16}, "binding_energies": {"at_fixed_charge": [{"reaction": "Cl_O(+3) + Hf_Zr(0) → Cl_O–Hf_Zr(+3)", "doubt": "Undecided, since in HSE06 it would move by -0.4 eV with the rearranged states that aren't counted.", "binding_eV": {"HSE06": 0.01, "PBE0": 0.0, "r2SCAN": 0.01, "r2SCAN_in_the_large_cell": 0.02}}, {"reaction": "Cl_O(+1) + Hf_Zr(0) → Cl_O–Hf_Zr(+1)", "binding_eV": {"HSE06": 0.0, "PBE0": 0.0, "r2SCAN": 0.01, "r2SCAN_in_the_large_cell": 0.02}}, {"reaction": "Cl_O(0) + Hf_Zr(0) → Cl_O–Hf_Zr(0)", "binding_eV": {"HSE06": 0.0, "PBE0": 0.0, "r2SCAN": 0.01, "r2SCAN_in_the_large_cell": 0.01}}, {"reaction": "Cl_O(-1) + Hf_Zr(0) → Cl_O–Hf_Zr(-1)", "binding_eV": {"HSE06": 0.0, "PBE0": 0.0}}], "by_fermi_level_in_HSE06": [{"fermi_level": "the host's own trapped hole's", "reaction": "Cl_O(+3) + Hf_Zr(0) → Cl_O–Hf_Zr(+3)", "binding_eV": {"HSE06": 0.01}}, {"fermi_level": "mid-gap", "reaction": "Cl_O(+1) + Hf_Zr(0) → Cl_O–Hf_Zr(+1)", "binding_eV": {"HSE06": 0.0}}, {"fermi_level": "the conduction band's bottom", "reaction": "Cl_O(-1) + Hf_Zr(0) → Cl_O–Hf_Zr(-1)", "binding_eV": {"HSE06": 0.0}}], "between_neutral_defects_in_HSE06": {"binding_eV": {"HSE06": 0.0}, "with_their_carriers_in_the_crystal": []}}, "stable_charges_in_HSE06": [3, 1, 0, -1], "charge_transition_levels": [{"transition": "(+3/+1)", "above_valence_band_eV": {"HSE06": 0.56, "PBE0": 0.93, "r2SCAN": -0.18, "r2SCAN_in_the_large_cell": -0.18}, "below_conduction_band_in_HSE06_eV": 4.65}, {"transition": "(+1/0)", "above_valence_band_eV": {"HSE06": 4.85, "PBE0": 5.26, "r2SCAN": 4.05, "r2SCAN_in_the_large_cell": 4.05}, "below_conduction_band_in_HSE06_eV": 0.35}, {"transition": "(0/-1)", "above_valence_band_eV": {"HSE06": 5.1, "PBE0": 5.52}, "below_conduction_band_in_HSE06_eV": 0.1}], "levels_of_metastable_charges_between": [{"transition": "(+3/+2)", "above_valence_band_eV": {"HSE06": 0.74, "r2SCAN": -0.15}, "below_conduction_band_in_HSE06_eV": 4.47}, {"transition": "(+2/+1)", "above_valence_band_eV": {"HSE06": 0.37, "r2SCAN": -0.21}, "below_conduction_band_in_HSE06_eV": 4.83}], "parts_alone": {"Cl_O": {"stable_charges_in_HSE06": [3, 1, 0, -1], "charge_transition_levels": [{"transition": "(+3/+1)", "above_valence_band_eV": {"HSE06": 0.55, "PBE0": 0.93, "r2SCAN": -0.18, "r2SCAN_in_the_large_cell": -0.17}, "below_conduction_band_in_HSE06_eV": 4.65}, {"transition": "(+1/0)", "above_valence_band_eV": {"HSE06": 4.86, "PBE0": 5.26, "r2SCAN": 4.05, "r2SCAN_in_the_large_cell": 4.04}, "below_conduction_band_in_HSE06_eV": 0.35}, {"transition": "(0/-1)", "above_valence_band_eV": {"HSE06": 5.1, "PBE0": 5.52, "r2SCAN": 4.22, "r2SCAN_in_the_large_cell": 4.22}, "below_conduction_band_in_HSE06_eV": 0.11}], "levels_of_metastable_charges_between": [{"transition": "(+3/+2)", "above_valence_band_eV": {"HSE06": 0.73, "PBE0": 1.1, "r2SCAN": -0.15, "r2SCAN_in_the_large_cell": -0.14}, "below_conduction_band_in_HSE06_eV": 4.48}, {"transition": "(+2/+1)", "above_valence_band_eV": {"HSE06": 0.37, "PBE0": 0.75, "r2SCAN": -0.22, "r2SCAN_in_the_large_cell": -0.21}, "below_conduction_band_in_HSE06_eV": 4.83}]}, "Hf_Zr": {"stable_charges_in_HSE06": [0], "charge_transition_levels": []}}, "states": [{"method": "HSE06", "charge": 3, "stable_for_fermi_levels_eV": [0.0, 0.56], "net_spin_μB": 0, "structure": "One Cl lies between the sites, with 2 O at 1.69 to 2.21 Å and 3 Zr at 2.49 to 2.96 Å. One Hf lies on a 7-fold site of Zr, with 7 O at 2.03 to 2.26 Å and 1 Cl at 3.23 Å. A 3-fold site of O is empty, 1.59 Å from the Cl and 4.09 Å from the Hf. Those two atoms are 3.23 Å apart.", "energy_eV": {"HSE06": -12051.475}, "of_which_Kumagai_Oba_correction_eV": 1.131, "nearest_atoms": ["Cl 0.41 0.67 0.64", "Hf -0.87 -2.23 0.02", "O 0.87 -0.91 0.26", "O 0.47 -3.57 -0.70", "O -2.33 -3.31 1.01", "O 0.05 -2.82 1.87", "O -1.37 -0.67 -1.36", "O -1.89 -3.21 -1.60", "O 0.03 2.45 1.89", "O -1.55 2.04 -1.51", "O -1.87 -0.65 1.29", "Zr -0.31 0.83 -2.70", "Zr -0.86 3.29 0.14", "Zr 2.62 0.49 -0.49", "O 1.47 -0.08 -2.14", "O 0.51 -0.32 3.06", "Zr -1.21 0.87 2.75", "O 1.02 4.06 0.23", "O 0.90 2.39 -3.24", "O 2.96 1.98 0.98"], "next_state_found": {"method": "HSE06", "higher_by_eV": {"HSE06": 0.06}, "net_spin_μB": 0, "structure": "One Cl lies between the sites, with 2 O at 1.69 to 2.20 Å, 1 Hf at 2.48 Å and 2 Zr at 2.67 to 2.96 Å. One Hf lies 0.44 Å from a 7-fold site of Zr, with 6 O at 1.98 to 2.33 Å and 1 Cl at 2.48 Å. A 3-fold site of O is empty, 1.59 Å from the Cl and 2.42 Å from the Hf. Those two atoms are 2.48 Å apart."}}, {"method": "HSE06", "charge": 2, "stable_for_fermi_levels_eV": null, "net_spin_μB": 1, "structure": "One Cl lies 0.93 Å from a 3-fold site of O, with 8 O at 2.40 to 2.97 Å, 3 Zr at 2.45 to 2.97 Å and 1 Hf at 2.47 Å. One Hf lies 0.32 Å from a 7-fold site of Zr, with 6 O at 2.02 to 2.19 Å and 1 Cl at 2.47 Å. Those two atoms are 2.47 Å apart. Its largest moments, in μB, are 0.73 on O and 0.16 on Cl.", "energy_eV": {"HSE06": -12050.734}, "of_which_Kumagai_Oba_correction_eV": 0.583}, {"method": "HSE06", "charge": 1, "stable_for_fermi_levels_eV": [0.56, 4.85], "net_spin_μB": 0, "structure": "One Cl lies 0.59 Å from a 3-fold site of O, with 1 Hf at 2.42 Å, 2 Zr at 2.43 to 2.59 Å and 9 O at 2.64 to 3.12 Å. One Hf lies 0.35 Å from a 7-fold site of Zr, with 6 O at 2.03 to 2.36 Å and 1 Cl at 2.42 Å. Those two atoms are 2.42 Å apart.", "energy_eV": {"HSE06": -12050.361}, "of_which_Kumagai_Oba_correction_eV": 0.214, "nearest_atoms": ["Cl -0.59 -1.04 0.18", "Hf 0.59 1.04 -0.18", "O -1.27 1.85 -0.34", "O 1.57 2.41 -1.32", "O 1.14 2.34 1.32", "O 2.03 -0.29 -1.05", "O -0.22 0.32 -2.13", "O 1.48 -0.22 1.60", "Zr -2.82 -1.99 0.36", "Zr 0.00 -1.47 2.67", "O -1.48 -3.49 -0.29", "O -1.80 -2.49 2.24", "O 1.08 -2.98 1.39", "O -3.21 -0.41 -1.04"], "next_state_found": {"method": "HSE06", "higher_by_eV": {"HSE06": 0.03}, "net_spin_μB": 0, "structure": "One Cl lies 0.59 Å from a 3-fold site of O, with 2 Zr at 2.42 to 2.43 Å, 1 Hf at 2.58 Å and 9 O at 2.64 to 3.11 Å. One Hf lies on a 7-fold site of Zr, with 6 O at 2.04 to 2.24 Å and 1 Cl at 2.58 Å. Those two atoms are 2.58 Å apart."}}, {"method": "HSE06", "charge": 0, "stable_for_fermi_levels_eV": [4.85, 5.1], "net_spin_μB": 1, "structure": "One Cl lies 0.60 Å from a 3-fold site of O, with 1 Hf at 2.43 Å, 2 Zr at 2.44 to 2.59 Å and 8 O at 2.65 to 3.02 Å. One Hf lies 0.32 Å from a 7-fold site of Zr, with 6 O at 2.03 to 2.34 Å and 1 Cl at 2.43 Å. Those two atoms are 2.43 Å apart. Its largest moments, in μB, are 0.38 on Zr.", "energy_eV": {"HSE06": -12045.508}, "of_which_Kumagai_Oba_correction_eV": 0, "nearest_atoms": ["Cl -0.60 1.04 0.17", "Hf 0.60 -1.04 -0.17", "O -1.25 -1.86 -0.34", "O 1.58 -2.42 -1.31", "O 1.16 -2.34 1.32", "O 2.04 0.28 -1.05", "O -0.20 -0.33 -2.12", "O 1.49 0.22 1.59", "Zr -2.81 2.04 0.40", "Zr 0.01 1.46 2.66", "O -1.41 3.51 -0.33", "O -1.78 2.51 2.25", "O 1.10 2.97 1.38", "O -3.21 0.38 -1.05"], "next_state_found": {"method": "HSE06", "higher_by_eV": {"HSE06": 0.04}, "net_spin_μB": 1, "structure": "One Hf lies on a 7-fold site of Zr, with 6 O at 2.04 to 2.24 Å and 1 Cl at 2.59 Å. One Cl lies 0.60 Å from a 3-fold site of O, with 2 Zr at 2.43 Å, 1 Hf at 2.59 Å and 9 O at 2.65 to 3.14 Å. Those two atoms are 2.59 Å apart. Its largest moments, in μB, are 0.39 on Zr."}}, {"method": "HSE06", "charge": -1, "stable_for_fermi_levels_eV": [5.1, 5.21], "net_spin_μB": 0, "structure": "One Cl lies 0.59 Å from a 3-fold site of O, with 1 Hf at 2.43 Å, 2 Zr at 2.45 to 2.60 Å and 8 O at 2.64 to 3.03 Å. One Hf lies 0.31 Å from a 7-fold site of Zr, with 6 O at 2.04 to 2.33 Å and 1 Cl at 2.43 Å. Those two atoms are 2.43 Å apart.", "energy_eV": {"HSE06": -12040.405}, "of_which_Kumagai_Oba_correction_eV": -0.078, "nearest_atoms": ["Cl -0.61 1.03 0.17", "Hf 0.61 -1.03 -0.17", "O -1.23 -1.87 -0.34", "O 1.59 -2.43 -1.31", "O 1.17 -2.35 1.32", "O 2.06 0.28 -1.05", "O -0.18 -0.33 -2.13", "O 1.50 0.21 1.58", "Zr -2.82 2.07 0.45", "Zr 0.02 1.45 2.65", "O -1.36 3.52 -0.34", "O -1.77 2.50 2.25", "O 1.12 2.97 1.38", "O -3.20 0.36 -1.07"], "next_state_found": {"method": "HSE06", "higher_by_eV": {"HSE06": 0.22}, "net_spin_μB": 0, "structure": "One Cl lies 0.60 Å from a 3-fold site of O, with 3 Zr at 2.39 to 3.20 Å, 1 Hf at 2.53 Å and 7 O at 2.68 to 2.95 Å. One Hf lies on a 7-fold site of Zr, with 6 O at 2.06 to 2.21 Å and 1 Cl at 2.53 Å. Those two atoms are 2.53 Å apart. Its largest moments, in μB, are -0.42 on Zr, 0.31 on Zr and 0.22 on Zr. With opposed moments it may be a broken-symmetry stand-in, in which case the true spin state and the gaps to other spins may differ."}}, {"method": "HSE06", "charge": -2, "stable_for_fermi_levels_eV": null, "net_spin_μB": 1, "structure": "One Cl lies 0.70 Å from a 3-fold site of O, with 3 Zr at 2.39 to 3.11 Å, 1 Hf at 2.54 Å and 7 O at 2.64 to 3.04 Å. One Hf lies on a 7-fold site of Zr, with 6 O at 2.06 to 2.19 Å and 1 Cl at 2.54 Å. Those two atoms are 2.54 Å apart. Its largest moments, in μB, are 0.32 on Zr and 0.20 on Zr.", "energy_eV": {"HSE06": -12034.973}, "of_which_Kumagai_Oba_correction_eV": -0.077}, {"method": "HSE06", "charge": -3, "stable_for_fermi_levels_eV": null, "net_spin_μB": 0, "structure": "One Cl lies 0.66 Å from a 3-fold site of O, with 3 Zr at 2.39 to 3.14 Å, 1 Hf at 2.54 Å and 7 O at 2.66 to 3.02 Å. One Hf lies on a 7-fold site of Zr, with 6 O at 2.07 to 2.20 Å and 1 Cl at 2.54 Å. Those two atoms are 2.54 Å apart.", "energy_eV": {"HSE06": -12029.606}, "of_which_Kumagai_Oba_correction_eV": 0.07}], "search": {"charges_tried": [-5, -4, -3, -2, -1, 0, 1, 2, 3, 4, 5, 6, 7], "r2SCAN_relaxations_in_the_small_cell": 787, "r2SCAN_relaxations_in_the_main_cell": 74, "HSE06_relaxations": 36}, "host_crystal": {"lattice": "relaxed in r²SCAN", "primitive_cell_Å": ["5.1540 0.0000 -0.0098", "0.0000 5.2256 0.0000", "-0.8618 0.0000 5.2606"], "atoms_Å": ["Zr 0.9036 0.2201 1.5249", "Zr 3.3885 5.0055 3.7259", "Zr 3.8195 2.8328 1.0956", "Zr 0.4727 2.3927 4.1552", "O -0.1904 3.8812 2.7459", "O 4.4826 1.3444 2.5049", "O 4.0516 1.2684 5.1352", "O 0.2405 3.9572 0.1156", "O 1.6574 0.8734 3.4432", "O 2.6348 4.3522 1.8076", "O 2.2039 3.4861 4.4379", "O 2.0883 1.7394 0.8129"], "static_permittivity_in_r2SCAN_xx_yy_zz": [22.5, 21.0, 16.8], "supercells": {"small": {"atoms": 72, "nearest_image_Å": 9.6}, "main": {"atoms": 144, "nearest_image_Å": 12.5, "matrix": [[-1, -2, -1], [1, -2, 1], [-2, 1, 1]], "k_point": [0.23, -0.23, 0.208]}, "large": {"atoms": 288, "nearest_image_Å": 16}}}, "notes_on_the_results": {"notes_with_values_in_HSE06_unless_they_name_another_method": ["Cl_O–Hf_Zr(+3) has rearranged so that its parts' sites are 3.96 Å apart, against 2.05 Å for the nearest such sites, so its binding and levels aren't those of a plain pair on nearest sites. One on neighbouring sites was 0.01 eV higher.", "Cl_O–Hf_Zr(+3) has a state in which atoms of the host have joined or left their sites, which isn't counted, whether the host or a guest holds the further holes. It would lie under the less positive charges for a Fermi level below 0.62 eV. The state that is given lies 0.13 eV above it.", "Cl_O–Hf_Zr(+5) has a state in which atoms of the host have joined or left their sites, which isn't counted, whether the host or a guest holds the further holes. It would lie under the less positive charges for a Fermi level below 0.40 eV.", "Cl_O(+3) has a state in which atoms of the host have joined or left their sites, which isn't counted, whether the host or a guest holds the further holes. It would lie under the less positive charges for a Fermi level below 0.82 eV. The state that is given lies 0.54 eV above it.", "Cl_O(+5) has a state in which atoms of the host have joined or left their sites, which isn't counted, whether the host or a guest holds the further holes. It would lie under the less positive charges for a Fermi level below 0.39 eV.", "In HSE06 the host traps a hole by itself, 0.17 eV from the band's edge, so a further one that a defect holds no more than 0.05 eV deeper isn't counted."]}, "run_times": ["search of many r²SCAN relaxations, four at a time, in the small cell, 16 runs (72 atoms): 758 to 1,941 s each on 16 vCPUs (AMD EPYC, Intel Xeon).", "r²SCAN relaxation, in the main cell, 83 runs: 39 to 483 s each on 8 vCPUs (AMD EPYC, Intel Xeon).", "HSE06 band edges, in the primitive cell (12 atoms): 15 s on 32 vCPUs (AMD EPYC).", "r²SCAN band edges, in the primitive cell, 2 runs (12 atoms): 4 to 33 s each on 32 vCPUs (AMD EPYC).", "HSE06 relaxation, in the main cell, 37 runs: 7 to 27 s each on one H100.", "r²SCAN relaxation, in the large cell, 6 runs: 4 to 9 s each on one H100.", "PBE0 relaxation, in the main cell, 6 runs: 5 to 11 s each on one H100.", "PBE0 band edges, in the primitive cell (12 atoms): 13 s on 32 vCPUs (AMD EPYC)."]}